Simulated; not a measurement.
{"formula": "YZr2F11", "space_group": "Ibam", "property": "effective masses", "method": {"name": "r²SCAN without spin–orbit coupling or phonons, as the bare bands' conductivity masses, averaged over each edge's carriers at 300 K", "program": "The DFT code and BoltzTraP2 26.3.1", "known_error": "We have no test on bands as narrow as its holes', whose masses depend strongly on the functional, and whose real carriers often hop as small polarons, while in our tests the electrons' masses of 12 semiconductors were 8% off HSE06's."}, "notes": ["A carrier's mass is the harmonic mean over directions.", "The distance to the next band is the least at one k-point, among the states within 0.1 eV of the edge.", "Coordinates of k are in the reciprocal axes of the conventional cell.", "The remaining notes are on the crystal's structure and ground state.", "The gap of a halide in r²SCAN is typically 25 to 35% too narrow, by our tests."], "structure": {"cell": {"a": 7.747, "b": 9.923, "c": 10.594}, "sites": [["Y", "4a", 0, 0, 0.25], ["Zr", "8j", 0.1369, 0.3184, 0], ["F", "4d", 0.5, 0, 0], ["F", "8j", 0.1286, 0.7174, 0], ["F", "16k", 0.101, 0.1804, 0.14], ["F", "16k", 0.2286, 0.0752, 0.3671]], "relaxed_in": "r²SCAN", "starting_structure": "a calculated one from the Alexandria database"}, "values": {"electron_mass_mₑ": 3.0, "electron_masses_by_direction_mₑ": {"along a": 1.8, "along b": 2.4, "along c": 43}, "electron_density_of_states_mass_mₑ": 5.0, "effective_density_of_conduction_states_at_300_K_per_cm3": 2.8e+20, "conduction_bottom_at": "Γ", "distance_to_the_next_conduction_band_eV": 0.06, "hole_mass_mₑ": 9.5, "hole_masses_by_direction_mₑ": {"along a": 7.5, "along b": 9.9, "along c": 12}, "hole_density_of_states_mass_mₑ": 9.9, "effective_density_of_valence_states_at_300_K_per_cm3": 7.9e+20, "valence_top_at": "near k = (0.67, 0, 0)", "distance_to_the_next_valence_band_eV": 0.0}, "ground_state": {"method": "r²SCAN", "program": "dft", "energy_above_hull_meV_per_atom": 9, "magnetic_order": "none"}, "run_times": {"this_property": ["r²SCAN single point with band energies, 5 runs (28 atoms, 3×3×3 k-mesh): from 11 s (bands at 33 k-points) to 45 s (bands at 320 k-points) on 16 vCPUs (AMD EPYC), summing to 2.3 min.", "BoltzTraP2, band interpolation and Boltzmann transport (28 atoms, 16 bands, 369 irreducible k-points): 7 s on 4 vCPUs (Intel Xeon).", "Together these used 38 vCPU-minutes."]}}